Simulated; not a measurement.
{"formula": "YF3", "space_group": "Pnma", "property": "relaxed structure and ground state", "method": {"name": "revPBE", "program": "dft", "in_general": "The crystal is relaxed with density functional theory in a plane-wave PAW code, using revPBE, a GGA functional, with spin. DFT starts from a learned potential's guess (PET-MAD or PET-OMat) where that lies near the starting structure, and from the starting structure too where the guess goes far. A few collinear magnetic orders are tried wherever a moment survives, and the relaxation keeps the starting symmetry unless such an order lowers it. All this is at 0 K, for perfectly ordered crystals, without zero-point energy, spin–orbit coupling, a Hubbard U or long-range dispersion forces."}, "structure": {"cell": {"a": 6.179, "b": 7.021, "c": 5.019}, "sites": [["Y", "4c", 0.1363, 0.25, 0.0325], ["F", "4c", 0.4544, 0.25, 0.847], ["F", "8d", 0.156, 0.566, 0.8368]], "relaxed_in": "revPBE", "starting_structure": "a measured one from the Crystallography Open Database", "before_relaxation": {"space_group": "Pnma", "cell": {"a": 6.353, "b": 6.85, "c": 4.393}, "sites": [["Y", "4c", 0.134, 0.25, 0.059], ["F", "4c", 0.472, 0.25, 0.899], ["F", "8d", 0.165, 0.56, 0.863]]}}, "values": {"volume_Å3_per_atom": 13.61, "density_g_per_cm3": 4.45, "formation_energy_eV_per_atom": -3.97, "band_gap_eV": 7.59, "least_direct_gap_eV": 7.59, "magnetic_order": "none"}, "measured": ["Measured at an unlisted temperature: a = 6.353 Å, b = 6.850 Å and c = 4.393 Å (Zalkin and Templeton, Journal of the American Chemical Society 75, 2453, 1953; COD 4124705). The relaxed volume is 13.9% larger. In the measured cell, the relaxed fractional coordinates put every atom within 0.26 Å of its measured place."], "notes_on_the_results": {"notes": ["Relaxed YF₃: space group Pnma, 16 atoms in the primitive cell, 13.61 Å³ per atom, 4.45 g/cm³", "Neighbours: Y has 8 F at 2.17 to 2.43 Å. F1 has 2 Y at 2.17 and 2.21 Å (146° apart). F2 has 3 Y (1 at 2.32, 1 at 2.38 and 1 at 2.43 Å). The shortest Y–Y distance is 3.78 Å.", "Formation energy: −3.970 eV per atom, from hcp Y (space group P6_3/mmc) and F₂ molecules.", "Magnetism: no moments survive from a start with parallel spins.", "Band gap (revPBE): 7.59 eV, direct, at the zone-boundary point k = (0, 0, 0.5). Here k is in the reciprocal axes of the conventional cell."]}, "run_times": {"this_calculation": ["revPBE single point, 2 runs (16 atoms): 14 s (48 k-points, spin-polarised) and 15 s (180 k-points) on 4 vCPUs (Intel Xeon).", "revPBE relaxation, 2 runs (16 atoms, 48 k-points): 8 s (2 steps) and 19 s (9 steps) on 4 vCPUs (Intel Xeon).", "revPBE single point with band energies, 2 runs (16 atoms, 48 k-points): 7 s (bands at 4 k-points) and 21 s (bands at 72 k-points) on 4 vCPUs (Intel Xeon).", "Together these used 5.6 vCPU-minutes."]}}